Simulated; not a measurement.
{"formula": "LaIn2Ge", "space_group": "P4mm", "property": "electron–phonon coupling and superconductivity", "method": {"name": "Harmonic phonons and their coupling to the electrons by linear response in r²SCAN, without spin–orbit coupling, and then the isotropic Eliashberg equations, with an assumed μ* of 0.13, the conventional value (arXiv:cond-mat/9604124), which we take at the phonons' root mean square energy", "program": "dft", "known_error": "In our tests on 39 superconductors it gave 0.3 to 5.5 times the measured transition temperature, and typically 1.3 times, on 20 its λ was typically 1.5 times the value inferred from experiment, and a few metals that hardly superconduct, or don't, got transitions of up to 12 K."}, "notes": ["The mesh of phonons stands for a supercell 11 Å wide. The electrons' smearing of 0.4 eV, with which the phonons were calculated, can hide a weak charge-density wave. For the sums over the Fermi surface, the phonons and their coupling were interpolated onto a much denser mesh.", "A transition temperature of zero means that none was found down to 0.1 K."], "caution": "Some of these results are doubtful; see the notes after them.", "structure": {"cell": {"a": 4.333, "c": 5.593}, "sites": [["La", "1a", 0, 0, 0], ["In", "2c", 0.5, 0, 0.4766], ["Ge", "1b", 0.5, 0.5, 0.8412]], "relaxed_in": "r²SCAN", "starting_structure": "a guess, made by putting other elements into another crystal's structure, and relaxing or resizing it with learned potentials"}, "values": {"electron_phonon_coupling_lambda": 0.35, "lambda_by_the_element_that_moves": {"La": 0.09, "In": 0.18, "Ge": 0.08}, "three_lowest_branches_share_of_lambda_percent": 28, "most_strongly_coupled_share_of_the_zone_that_gives_half_of_lambda_percent": 39, "superconducting_temperature_K": 0.0, "superconducting_temperature_at_other_mu_star_K": {"0.10": 0.2, "0.16": 0}, "superconducting_temperature_anisotropic_K": 0.0, "sommerfeld_coefficient_with_phonon_enhancement_mJ_per_K2_per_mol_of_formula_units": 3.8, "states_of_both_spins_at_fermi_level_per_eV_per_atom": 0.3, "plasma_energy_eV": 3.7, "root_mean_square_fermi_speed_1e6_m_per_s": 0.68, "coupling_weighted_logarithmic_mean_phonon_energy_meV": 11, "coupling_weighted_root_mean_square_phonon_energy_meV": 13, "lambda_times_mean_square_phonon_energy_meV2": 56, "phonon_energy_below_which_half_of_lambda_lies_meV": 12, "highest_phonon_energy_meV": 19}, "ground_state": {"method": "r²SCAN", "program": "dft", "energy_above_hull_meV_per_atom": 8, "magnetic_order": "none"}, "notes_on_the_results": {"notes": ["With an eighth of the points on the mesh for the Fermi surface, λ comes out within 1%. The full mesh's density of states is within 3% of the converged one. The phonons' own mesh wasn't refined. At q = (0.5, 0, 0), q = (0.5, 0, 0.5), q = (0.5, 0.5, 0) and q = (0.5, 0.5, 0.5) in the reciprocal axes of the cell that is given, where a distortion would double the primitive cell, the phonons are merely interpolated, so an instability there could be missed.", "The remaining notes are on the crystal's structure and ground state.", "Learned potentials relaxed some other structures of this formula and put them higher, and DFT didn't calculate them, so one may still be lower."]}, "run_times": {"this_property": ["r²SCAN single point (4 atoms, 96 k-points): 6 s on 4 vCPUs (Intel Xeon).", "r²SCAN relaxation (4 atoms, 360 k-points, 4 steps): 6 s on 4 vCPUs (AMD EPYC).", "r²SCAN relaxation (4 atoms, 1,936 k-points, 4 steps): 11 s on 16 vCPUs (Intel Xeon).", "r²SCAN DFPT electron–phonon coupling with its ground state, Boltzmann resistivity and Eliashberg equations (4 atoms, 486 k-points, 18-point q-mesh, 9,216-point fine k- and q-mesh): 7.7 min on 16 vCPUs (Intel Xeon).", "Together these used 2.1 vCPU-hours."]}}